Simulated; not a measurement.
{"material": "amorphous Si₇₀Al₂₂Zr₈ oxynitride with 44% N", "nominal_atomic_percent": {"Al": 8.63, "N": 26.74, "O": 34.03, "Si": 27.46, "Zr": 3.14}, "how_its_cells_were_made": "The learned potential PET-MAD-S 1.6 cooled 6 melts of about 99 atoms (starting temperature 3800 to 4200 K) at 83 to 92 K/ps, with its pressure corrected to DFT's, to 45% of their starting temperature, and then to 300 K in a few ps. VASP, in r²SCAN+rVV10 without spin, then relaxed each glass's atoms and volume at 0 K. Springs kept the hot anions from pairing. So fast a quench leaves more disorder than a real glass has, and the composition may really crystallise or unmix.", "cells": 6, "density": {"method": "The volume that VASP's r²SCAN+rVV10 gave after the learned potential's quench.", "known_error": "It was 4% from the measured density (root mean square) in 45 oxide glasses and dense films.", "g_per_cm3": 3.11}, "thermal_conductivity": {"method": "Calculated by the harmonic theory of Allen and Feldman, in r²SCAN+rVV10 without spin, by our plane-wave PAW DFT code. That relaxed each cell's atoms again at its volume, to 0.003 eV/Å, and found its force constants by perturbation theory, at 500 eV and Γ. They were interpolated to 4×4×4 wavevectors, with the long-ranged forces of the Born charges. A mode's diffusivity sums its couplings to the others by the heat flux, and we gave that sum's delta function a Gaussian's standard deviation of 1.6 to 1.7 meV, which is four spacings of the lower half of the modes. The modes have Bose–Einstein statistics, and the structure is frozen at every temperature. Anharmonicity, the long free paths of sound waves, any electrons' heat and a film's interfaces are left out.", "known_error": "It usually reads low, and it failed its check on films. For about 55 bulk oxide glasses at room temperature, it gave a median 0.8 of the measured value, and 0.65 to 1.1 for eight in ten. About a quarter of those were measured as diffusivities, which we multiplied by our own heat capacities. For 19 oxide and nitride films the median was 0.8 too, but that range was 0.5 to 1.6, and it predicted the changes between one laboratory's films no better than assuming none. In–Zn and In–Ga–Zn oxides read 0.45 to 0.75, and no oxide of Hf or Zr could be checked. Other temperatures are nearly unchecked, and the cold values can be much lower still, as Si₃N₄'s was at 100 K.", "numerical_tests": "In tests on three to fourteen oxide cells each, other k-points, a higher cutoff or HSE06 moved the value at 300 K by under 2%. Twice the atoms moved Al₂O₃'s by 2%, and SiO₂'s by −1 ± 8%. VASP's force constants, with our own sum, agreed within 3% in two cells.", "cautions": ["Some of these results are doubtful; see the notes after them."], "at_300_k_w_per_m_k": 1.12, "its_standard_error_over_the_cells": 0.01, "by_cell_at_300_k_w_per_m_k": {"1": 1.14, "2": 1.12, "3": 1.09, "4": 1.18, "5": 1.11, "6": 1.08}, "thermal_diffusivity_at_300_k_mm2_per_s": 0.535, "by_temperature_w_per_m_k": {"100 K": 0.462, "150 K": 0.702, "200 K": 0.883, "250 K": 1.02, "300 K": 1.12, "400 K": 1.26, "500 K": 1.34, "600 K": 1.39}, "notes_on_the_results": {"cautions": ["In cell 6, halving or doubling the Gaussian changes the value at 100 K by 12%."]}}, "minimum_thermal_conductivity": {"method": "Cahill and Pohl's formula, for comparison, with the speeds of sound from Voigt's averages of VASP's r²SCAN+rVV10 elastic constants. For those a learned potential proposed how the ions follow a strain.", "known_error": "For about 75 oxides and nitrides, the value at 300 K was a median 1.0 times the measured one, and 0.7 to 1.6 for eight in ten. Such cells' Young's moduli average about a fifth under the measured ones, so the speeds are probably a tenth low.", "longitudinal_and_transverse_speeds_km_per_s": [7.85, 4.36], "at_300_k_w_per_m_k": 1.4, "at_high_temperature_w_per_m_k": 1.8}, "thermodynamics": {"method": "Our harmonic sums over the same r²SCAN+rVV10 modes of our DFT code, at constant volume.", "known_error": "They weren't checked against measurements. They leave out anharmonicity, expansion, the glass transition and the configurational entropy.", "heat_capacity_j_per_g_k": {"100 K": 0.202, "150 K": 0.347, "200 K": 0.474, "250 K": 0.583, "300 K": 0.673, "400 K": 0.807, "500 K": 0.895, "600 K": 0.953}, "vibrational_entropy_at_300_k_j_per_k_and_mole_of_atoms": 12.5, "zero_point_energy_mev_per_atom": 102.0}, "vibrations": {"method": "Our sums over the same harmonic r²SCAN+rVV10 modes and Allen–Feldman diffusivities of our DFT code, with the cells pooled. A participation ratio is 1 where all atoms share a mode's energy equally.", "known_error": "They weren't checked against measurements. In four cells of various glasses, VASP's wavenumbers agreed within about 5 cm⁻¹ (root mean square). So small a cell describes the lowest band poorly, and overstates a localised mode's participation ratio.", "columns": ["per cent of the modes", "their mean diffusivity in mm²/s", "per cent of the conductivity at 300 K", "their mean participation ratio at Γ", "per cent of the infrared intensity at Γ, by the Born charges of every cell"], "by_wavenumber_per_cm": {"0 to 100": [2.6, 1.287, 10.2, 0.24, 0.2], "100 to 200": [10.7, 0.742, 23.8, 0.39, 1.3], "200 to 300": [13.2, 0.612, 22.4, 0.45, 2.7], "300 to 400": [13.3, 0.532, 17.6, 0.46, 4.9], "400 to 500": [11.4, 0.438, 10.8, 0.45, 7.3], "500 to 600": [8.6, 0.38, 5.9, 0.39, 6.9], "600 to 700": [8.1, 0.311, 3.8, 0.34, 8.5], "700 to 800": [7.7, 0.221, 2.0, 0.27, 13.0], "800 to 900": [6.7, 0.2, 1.2, 0.19, 19.7], "900 to 1000": [6.9, 0.215, 1.0, 0.17, 16.6], "1000 to 1100": [6.6, 0.235, 0.8, 0.18, 12.7], "1100 to 1200": [3.7, 0.244, 0.4, 0.12, 5.4], "1200 to 1300": [0.6, 0.079, 0.0, 0.03, 0.9]}}, "dielectric_response": {"method": "Perturbation theory in r²SCAN+rVV10 by our DFT code, on a shifted 2×2×2 mesh, with the ions' part from the harmonic modes at Γ. One soft mode can dominate that part in a cell, so these are medians over every cell.", "known_error": "These weren't themselves checked against measurements. In 356 oxide cells both constants were a median 2% above those of a method in VASP, whose static constant erred by about 25% against measured oxides. That one was 1.6 to 1.8 times too high for five of nine films with much La or Zr, and only 0.4 to 0.6 of the four highest measured constants, those of Nb₂O₅, SrTa₂O₆, LaLuO₃ and a bismuth borate.", "electronic_dielectric_constant": 3.38, "static_dielectric_constant": 8.46, "mean_born_charges_e": {"Al": 2.81, "N": -2.29, "O": -1.97, "Si": 3.26, "Zr": 4.51}}, "run_times": ["r²SCAN+rVV10 relaxation, perturbation theory with a field and Allen–Feldman sums in our DFT code, 6 runs (97 to 102 atoms): 343 to 429 s each on 16 vCPUs (AMD EPYC)."]}